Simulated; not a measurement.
{"formula": "Ba2TiOF6", "space_group": "Cc", "property": "point defect", "of": {"defect": "La on Ba's site", "site": ["Ba", "4a", 0.2027, 0.3265, 0.655]}, "method": {"name": "r²SCAN supercell at one k-point, searched from several starting structures in PBEsol, corrected for its size, and set against HSE06's band edges", "program": "VASP 6.6.1, with our DFT code for the band edges and the permittivity, and pydefect 0.10.1 for the correction", "known_error": "Twenty donors' levels were 0.15 eV from measured ones on average, but the seven deeper than 0.1 eV were 0.4 off and the worst 1.4; formation energies were 0.5 eV off for Schottky and Frenkel pairs, nearly all in halides, and a like calculation of neutral oxygen vacancies was 0.8 eV off."}, "notes": ["Charges from +1 to −1 were calculated, in a supercell of 80 atoms whose images lie 11.4 Å apart. There, at one mean-value k-point, away from Γ, VASP relaxed eleven defect structures with PBEsol, and then, with r²SCAN, the best at each charge that the defect held. A relaxation stops, often at its first step in the second functional, once it is predicted to gain under 4 meV more in the first or 8 meV in the second, and that gain is counted. One that runs out of steps may have up to 50 meV left. The size correction (after Kumagai and Oba) uses a static permittivity of 10.6 to 13.0 by axis. Of two sites it is on the one that is lowest at a charge of +1, by 0.07 eV in PBEsol. Its other charges were started only there, and on another site its levels may differ.", "Only the nearest neighbours are listed, so longer bonds may be left out.", "The remaining notes are on the crystal's structure and ground state.", "In a wide-gap oxide of Ti, V, Nb, Ta, Mo or W, the gap in r²SCAN is typically 0 to 15% below the measured edge of absorption, by our tests."], "caution": "Some of these results are doubtful; see the notes after them.", "structure": {"cell": {"a": 11.411, "b": 9.306, "c": 7.224, "beta": 126.73}, "sites": [["Ba", "4a", 0, 0.1203, 0], ["Ba", "4a", 0.2027, 0.3265, 0.655], ["Ti", "4a", 0.3767, 0.0063, 0.569], ["O", "4a", 0.3723, 0.0632, 0.7934], ["F", "4a", 0.0018, 0.1456, 0.3719], ["F", "4a", 0.0584, 0.4053, 0.1771], ["F", "4a", 0.1872, 0.0863, 0.8903], ["F", "4a", 0.2814, 0.1823, 0.3906], ["F", "4a", 0.3165, 0.4585, 0.0477], ["F", "4a", 0.4769, 0.1687, 0.209]], "relaxed_in": "r²SCAN", "starting_structure": "a measured one from the Crystallography Open Database"}, "values": {"stable_charges": null, "transition_levels": null}, "ground_state": {"method": "r²SCAN", "program": "our DFT code", "energy_above_hull_meV_per_atom": 7, "magnetic_order": "none"}, "notes_on_the_results": {"notes": ["The band edges are HSE06's, by our DFT code, 5.9 eV apart. Aligned by the mean electrostatic potential, HSE06's valence-band top lies 0.86 eV below r²SCAN's, and its conduction-band bottom 0.58 eV above r²SCAN's, whose gap is 4.42 eV with the supercell's settings. Unless it is said below, a deep level stays put while those edges move, so its depth changes by that edge's shift.", "The defect's levels aren't settled, since at a charge of −1 a run didn't finish or didn't settle.", "The study goes on without counting those runs of the defect, so none of the numbers below is settled. That leaves no calculated state at a charge of −1, though one there may be stable. It may lie far lower, so any formation energy below may be far too high, and any charge beyond those that were calculated is a guess. As the Fermi level rises through the gap, the defect's charge goes from +1 to 0. (+1/0) lies 4.20 eV above the valence-band top and 1.67 eV below the conduction-band bottom: its electron traps itself on a single Ti (one with 4 F and 2 O neighbours). That comes from the closed shell's own orbital, counted from the band edge, which avoids the self-interaction that spreads such a carrier. This level moves with that edge, so HSE06's shift is no part of its depth.", "At a charge of +1, it has 9 F at 2.34 to 3.24 Å and 1 O at 2.59 Å, where Ba had 9 F at 2.58 to 3.05 Å and 2 O at 2.90 to 3.21 Å (of which 1 O is now 3.42 Å away). At a charge of 0 the defect has the trapped electron. 91% of its orbital is on one Ti. The Ti's 2 bonds to O, of 1.78 to 2.01 Å, lengthen by 0.06 Å, and its 4 bonds to F, of 1.88 to 2.00 Å, lengthen by 0.09 Å.", "Formation energy, not settled: −1.75 eV with the Fermi level in mid-gap (−4.68 eV at the valence-band top and −0.49 eV at the conduction-band bottom), under the conditions of growth that favour the defect most, with chemical potentials, counted from the elements at 0 K, of −4.35 eV for La and −3.35 eV for Ba, in equilibrium with solid BaF₂ from the Materials Project, solid BaTiOF₄ from the Materials Project, solid Ti₂O₃ from the Materials Project, solid Ba₄La₃F₁₇ (structure by analogy) and solid BaTiF₅ from our own calculations. Where the energy is below zero, the defect would form until it had moved the Fermi level. These energies put the crystal 7 meV per atom above its competing phases of other formulas, which is within the functional's error, so it is taken as level with them, which narrows the chemical potentials' range or fixes them.", "At a charge of 0 the defect can capture a hole from the valence-band top, which frees 4.20 eV. Its luminescence isn't settled, since its levels aren't, so these numbers are only for information. The atoms then move, by 2.5 amu^½ Å in mass-weighted distance, and give 1.28 eV to phonons, so the emission peaks at 2.92 eV. Of that relaxation, 0.47 eV is the correction for the cell's size, mostly for the ions' polarisation beyond it. The motion and its forces are only those within the cell. By the forces that set off that motion, the phonons' mean energy is 70 meV, and so the Huang–Rhys factor is 18. That makes the band 0.70 eV wide at half its height in the cold, and 0.75 eV at 300 K. The two states' parabolas cross 1.7 eV up, which is the classical barrier to capture without light. Any error in HSE06's gap passes into these energies.", "At a charge of −1 at least one starting structure didn't settle, or rearranged the whole cell, and is left out. Where La has a partly filled d or f shell, its levels are less sure, since r²SCAN misplaces such a shell. At a charge of −1 the extra electrons spread widely from each of the search's usual starting structures that settled in PBEsol, whose conduction band lies too low. A DX centre isn't ruled out."]}, "run_times": {"this_property": ["Our DFT code, r²SCAN single point (20 atoms, 32 k-points): 17 s on 4 vCPUs (AMD EPYC).", "Our DFT code, HSE06 single point with band energies (20 atoms, 18 k-points, bands at 2 k-points): 73 s on 16 vCPUs (AMD EPYC).", "Our DFT code, r²SCAN single point with band energies (20 atoms, 60 k-points, bands at 4 k-points): 47 s on 4 vCPUs (AMD EPYC).", "Our DFT code, r²SCAN DFPT Γ-point phonons, permittivity and Born charges with their ground state (20 atoms, 32 k-points, further k-points of its own for the field's response): 53 s on 16 vCPUs (AMD EPYC).", "pydefect, finite-size charge corrections, 15 runs: 2 to 3 s each on 4 vCPUs (AMD EPYC), summing to 32 s.", "Its runs, timed or not, include those on the perfect crystal, and any on an element, but not those behind its hull of competing phases."]}}